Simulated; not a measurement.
{"formula": "K2AgLaCl6", "space_group": "P2_1/c", "property": "orbital make-up of the electronic states", "method": {"name": "r²SCAN+rVV10, with Löwdin's projections of the states", "program": "our DFT code", "known_error": "In our tests on 61 crystals, our DFT code and VASP agreed within 0.05 eV on a centre and 1 point on a share nine times in ten, but another choice of orbitals often changes a share by 10 to 60% of itself, and typically moves a centre by 0.1 eV, or by 0.3 for an early metal's d and 0.7 for a metal's p."}, "notes": ["Our DFT code projects the states on free atoms' orbitals, made orthogonal by Löwdin's method, and our own script averages over energy, so counts and shares are approximate.", "A shell's centre is the mean energy of the middle 80% of its filled states, over all its element's atoms, and its marks are the means around their 10% and 90% points. Its count includes its share of the bonds, so a formally empty shell has one too.", "Energies are from the valence-band top, and states are counted down to −12 eV, or −17 for K 3p, La 5d and Cl 3p. A shell may have gaps between its marks, so its centre is a mean and needn't be a level. Weight in a distant band can pull a mark far out, and the centre too.", "The shares of the highest filled and the lowest empty state are means over any states that are degenerate with them. Those within 0.3 eV can differ, since a flatter band nearby can outweigh that state.", "The rest of the states lies in shells that aren't named, such as most elements' outer s, or in no orbital, as between the atoms. Most metals' empty p shells aren't projected on, so their neighbours' counts and shares take in part of that weight.", "The d shell of La is wide enough to take in part of the neighbours' states, so its weight in the filled states can be too high.", "The f shell of La is empty in the free atom, so its count is mixed in from other states, and its weight in the filled states depends much on the projection.", "r²SCAN puts the empty f levels of La too low, so their share of the lowest empty states can be too high.", "The remaining notes are on the crystal's structure and ground state.", "r²SCAN+rVV10 puts Cu's and Ag's filled d levels too high, so such a compound's gap is typically 1 to 2 eV too narrow, and can close."], "values": {"filled_shells": {"K 3p": {"electrons_per_atom": 6.0, "centre_eV": -12.23, "lower_mark_eV": -12.3, "upper_mark_eV": -12.2}, "Ag 4d": {"electrons_per_atom": 9.9, "centre_eV": -1.41, "lower_mark_eV": -3.1, "upper_mark_eV": -0.2}, "La 5d": {"electrons_per_atom": 1.6, "centre_eV": null, "lower_mark_eV": null, "upper_mark_eV": -1.5}, "La 4f": {"electrons_per_atom": 0.2, "centre_eV": -1.8, "lower_mark_eV": -2.8, "upper_mark_eV": -0.4}, "Cl 3p": {"electrons_per_atom": 5.6, "centre_eV": -2.26, "lower_mark_eV": -3.3, "upper_mark_eV": -1.3}}, "shares_within_0.3_eV_of_the_valence_band_top_percent": {"Ag 4d": 56, "Cl 3p": 39, "La 5d": 2, "La 4f": 1, "the rest": 3}, "shares_within_0.3_eV_of_the_conduction_band_bottom_percent": {"La 4f": 94, "Cl 3p": 1, "La 5d": 1, "the rest": 3}, "shares_of_the_highest_filled_state_percent": {"Ag 4d": 54, "Cl 3p": 42, "La 4f": 2, "the rest": 2}, "shares_of_the_lowest_empty_state_percent": {"La 4f": 94, "the rest": 6}}, "structure": {"cell": {"a": 7.13, "b": 7.719, "c": 12.344, "beta": 122.95}, "sites": [["K", "4e", 0.2114, 0.0857, 0.7457], ["Ag", "2a", 0, 0, 0], ["La", "2d", 0.5, 0, 0.5], ["Cl", "4e", 0.1258, 0.1914, 0.443], ["Cl", "4e", 0.256, 0.6942, 0.4413], ["Cl", "4e", 0.3641, 0.0365, 0.2436]], "relaxed_in": "r²SCAN+rVV10", "starting_structure": "a calculated one from the Alexandria database"}, "ground_state": {"method": "r²SCAN+rVV10", "program": "our DFT code", "energy_above_hull_meV_per_atom": 60, "magnetic_order": "none"}, "notes_on_the_results": {"notes": ["Part of La 5d lies far down, among the s bands, which pull its lower mark down to −14.5 eV, and can pull its centre too, which comes out at −4.34 eV, so neither is given as a value.", "The highest energy at which K 3p holds most of the states is −12.13 eV, and the next band begins 8.30 eV above that."]}, "run_times": {"this_property": ["Our DFT code, r²SCAN+rVV10 single point with density of states (20 atoms, 48 k-points, 336-point k-mesh for the density of states): 69 s on 16 vCPUs (Intel Xeon)."]}}